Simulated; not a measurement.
{"formula": "C4H4O4", "space_group": "P2_1/c", "property": "Bader charges", "method": {"name": "r²SCAN+rVV10, with Bader's analysis of the density", "program": "our DFT code", "known_error": "In our tests on over 100 crystals, our DFT code's and VASP's mean charges of an element differed by 0.01 e in the median, and by about 0.3 e at most, in perchlorates, where our DFT code's match a calculation with all the electrons."}, "notes": ["Sites are numbered by element in the order of the structure's list, and are given only where an element's atoms differ by 0.05 e or more.", "A Bader charge is not an oxidation state: in a salt it's usually smaller, and in an alloy it also counts how the atoms share the space.", "Our own script averages the atoms' charges, and gives any maximum of the density on a bond between two like atoms of a non-metal or metalloid to those atoms.", "The remaining notes are on the crystal's structure and ground state.", "In a crystal of molecules, the gap in r²SCAN+rVV10 was typically 35 to 45% narrower than by G₀W₀ in our tests."], "values": {"mean_charges_e": {"C": 0.82, "H": 0.4, "O": -1.23}, "charges_of_unlike_sites_e": {"C1": 1.66, "C2": -0.02, "C3": -0.03, "C4": 1.67, "H1": 0.15, "H2": 0.67, "H3": 0.67, "H4": 0.14}, "mean_basin_volumes_Å3": {"C": 7.9, "H": 3.3, "O": 15.9}}, "structure": {"cell": {"a": 6.86, "b": 10.004, "c": 7.008, "beta": 115.71}, "sites": [["C", "4e", 0.0283, 0.1508, 0.2777], ["C", "4e", 0.1922, 0.0663, 0.4413], ["C", "4e", 0.3677, 0.1053, 0.6137], ["C", "4e", 0.452, 0.2406, 0.6939], ["H", "4e", 0.1648, 0.5404, 0.9143], ["H", "4e", 0.2287, 0.6443, 0.4813], ["H", "4e", 0.2139, 0.1746, 0.9588], ["H", "4e", 0.4686, 0.0267, 0.7155], ["O", "4e", 0.0311, 0.2255, 0.7764], ["O", "4e", 0.1228, 0.5818, 0.3712], ["O", "4e", 0.3515, 0.1518, 0.0945], ["O", "4e", 0.3804, 0.7525, 0.6406]], "relaxed_in": "r²SCAN+rVV10", "starting_structure": "a measured one from the Crystallography Open Database"}, "ground_state": {"method": "r²SCAN+rVV10", "program": "our DFT code", "energy_above_hull_meV_per_atom": 174, "magnetic_order": "none"}, "notes_on_the_results": {"notes": ["The remaining notes are on the crystal's structure and ground state.", "Its volume ends 8% smaller and its cell's c ends 7% shorter than in the measured structure from which it began. The calculation leaves out thermal and zero-point expansion."]}, "run_times": {"this_property": ["Our DFT code, r²SCAN+rVV10 single point with Bader charges (48 atoms, 90 k-points): 31 s on 16 vCPUs (Intel Xeon)."]}}